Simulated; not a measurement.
{"formula": "EuCoAs2", "space_group": "Cmcm", "property": "plasma frequency and Fermi velocity", "method": {"name": "r²SCAN", "program": "The DFT code and BoltzTraP2 26.3.1", "known_error": "In our tests on 28 metals, its plasma frequencies missed the measured ones by 13% in the median and were mostly too high, most of all in the magnets Fe and FeSn, at 1.7 and 2.6 times the measured."}, "notes": ["BoltzTraP2 interpolated the bands from 1424 irreducible k-points. The sums over the Fermi surface are at 300 K, without spin–orbit coupling, averaged over magnetic domains. The plasma frequency is Drude's, unscreened. All electrons are taken to have one mean free path λ, which isn't calculated. Correlations that make electrons heavier are left out.", "These are the figures of the magnetic order that is given, and can change much with that order.", "The remaining notes are on the crystal's structure and ground state.", "r²SCAN puts Eu's filled 4f levels too high, which narrows the gap of a compound of divalent Eu or closes it, and its volume can be 5% too small. r²SCAN puts the magnetic metals Cr, Fe and Co too low in energy beside many of their compounds, so one that has been made can seem unstable, most of all where that element is among its competing phases.", "r²SCAN can give a metal moments that are too large, or that the real one lacks, and can choose the wrong order."], "caution": "The crystal's structure or ground state is in some doubt; see the notes after the results.", "structure": {"cell": {"a": 4.268, "b": 16.061, "c": 4.399}, "sites": [["Eu", "4c", 0, 0.1062, 0.25], ["Co", "4c", 0, 0.3122, 0.25], ["As", "4c", 0, 0.4537, 0.25], ["As", "4c", 0, 0.7477, 0.25]], "relaxed_in": "r²SCAN", "starting_structure": "a calculated one from the Alexandria database"}, "values": {"plasma_frequency_eV": 2.57, "rms_fermi_velocity_1e5_m_per_s": 2.7, "resistivity_times_mean_free_path_1e-16_ohm_m2": 21.7, "lowest_plasma_frequency_eV": 1.92, "highest_plasma_frequency_eV": 3.04, "resistivity_times_mean_free_path_along_best_axis_1e-16_ohm_m2": 15.8, "resistivity_times_mean_free_path_along_worst_axis_1e-16_ohm_m2": 36.2}, "ground_state": {"method": "r²SCAN", "program": "dft", "energy_above_hull_meV_per_atom": 22, "magnetic_order": "antiferromagnetic"}, "notes_on_the_results": {"notes": ["The plasma frequency is 3.04 eV along c, 2.63 along a and 1.92 along b, with a root mean square of 2.57. On their own k-mesh, these sums have 0.66 states per eV and atom at the Fermi level.", "The resistivity times λ is 15.8 × 10⁻¹⁶ Ω m² along c, 21.1 along a and 36.2 along b, with a harmonic mean of 21.7.", "The remaining notes are on the crystal's structure and ground state.", "In its magnetic order, a distortion shifts atoms by up to 0.02 Å, which is averaged out in the structure that is given."]}, "run_times": {"this_property": ["r²SCAN single point with band energies, 11 runs (16 atoms, 288 k-points, spin-polarised): from 70 s (bands at 77 k-points) to 4.8 min (bands at 356 k-points) on 16 vCPUs (Intel Xeon), summing to 29 min.", "BoltzTraP2, band interpolation and Boltzmann transport, 4 runs (16 atoms, 34 bands): from 7 s (203 irreducible k-points) to 20 s (1,424 irreducible k-points) on 4 vCPUs (AMD EPYC), summing to 48 s.", "Together these used 7.9 vCPU-hours."]}}